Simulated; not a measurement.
{"formula": "CsSm(CO3)2", "space_group": "C2/c", "property": "point defect", "of": {"defect": "Zr on Sm's site"}, "method": {"name": "r²SCAN supercell at one k-point, searched from several starting structures in PBEsol, corrected for its size, and set against HSE06's band edges", "program": "VASP 6.6.1, with our DFT code for the band edges and the permittivity, our DFT code for the search for higher spins, and pydefect 0.10.1 for the correction"}, "notes": ["Charges from +1 to −1 were calculated, in a supercell of 80 atoms whose images lie 9.5 Å apart. There, at one mean-value k-point, away from Γ, VASP relaxed ten defect structures with PBEsol, and then, with r²SCAN, the best at each charge that the defect held. A relaxation stops, often at its first step in the second functional, once it is predicted to gain under 4 meV more in the first or 8 meV in the second, and that gain is counted. One that runs out of steps may have up to 50 meV left. The size correction (after Kumagai and Oba) uses a static permittivity of 7.7 to 8.0 by axis.", "Aligned by the mean electrostatic potential, HSE06's valence-band top lies 0.86 eV below r²SCAN's, and its conduction-band bottom 0.42 eV above r²SCAN's, whose gap is 4.76 eV with the supercell's settings. The 4f electrons of Sm are held in the core, so any band edge, level or trapping that they would bring is left out. Unless it is said below, a deep level stays put while those edges move, so its depth changes by that edge's shift.", "Where Zr has a partly filled d or f shell, its levels are less sure, since r²SCAN misplaces such a shell.", "The remaining notes are on the crystal's structure and ground state.", "Sm is calculated as trivalent, with its 4f electrons held in the core, so their moment and levels are left out. Its PAW file is pslibrary's, regenerated with an added f projector that was set by agreement with VASP.", "Sm's empty 4f level may really lie below the conduction band, and narrow the gap.", "The gap in r²SCAN is usually too narrow, unless a real 4f level lies inside it."], "caution": "Some of these results are doubtful; see the notes after them.", "values": {"host_band_gap_eV": 6.05, "stable_charges": [1, 0], "further_charges_may_be_stable": true, "transition_levels": [{"charges": "+1/0", "above_valence_band_eV": 4.3, "below_conduction_band_eV": 1.75}], "formation_energy_with_fermi_level_at_valence_band_top_eV": {"+1": -2.34, "0": 1.96, "-1": 8.04}, "formation_energy_with_fermi_level_in_mid_gap_eV": 0.68, "growth_for_these_energies": {"favours_the_defect": "most", "chemical_potentials_from_elements_at_0_K_eV": {"Zr": -7.13, "Sm": -7.91}, "in_equilibrium_with": ["elemental C", "solid CO₂ from the Materials Project", "solid ZrO₂ from the Materials Project", "solid Cs₂C₂O₅ from our own calculations"]}, "unpaired_electrons_outside_4f_shells": {"+1": 0, "0": 1}, "capture_of_a_carrier": {"charge_before": 0, "captures": "hole", "zero_phonon_line_eV": 4.3, "relaxation_energy_eV": 0.99, "mean_phonon_energy_meV": 92, "huang_rhys_factor": null, "classical_barrier_to_nonradiative_capture_eV": null, "emission_peak_if_radiative_eV": 3.31, "emission_width_at_300_K_eV": 0.73}}, "structure": {"cell": {"a": 9.132, "b": 9.396, "c": 7.411, "beta": 111.13}, "sites": [["Cs", "4e", 0, 0.1, 0.25], ["Sm", "4e", 0, 0.5951, 0.25], ["C", "8f", 0.2207, 0.3739, 0.2401], ["O", "8f", 0.0855, 0.3811, 0.0971], ["O", "8f", 0.1779, 0.2202, 0.753], ["O", "8f", 0.2438, 0.4671, 0.3742]], "relaxed_in": "r²SCAN", "starting_structure": "a calculated one from the Alexandria database"}, "ground_state": {"method": "r²SCAN", "program": "our DFT code", "energy_above_hull_meV_per_atom": 13, "magnetic_order_without_4f_moments": "none"}, "notes_on_the_results": {"notes": ["No negative state was found to be stable in the gap (though the crossing (0/−1) lies only 0.04 eV inside the conduction band).", "At a charge of +1, it has 8 O at 2.19 to 2.37 Å, where Sm had 8 O at 2.37 to 2.56 Å. At a charge of 0, with one unpaired electron and 80% of the atoms' spin on one Zr, it has 8 O at 2.29 to 2.48 Å, where Sm had 8 O at 2.37 to 2.56 Å.", "Where a closed shell's last filled and first empty orbitals lay close in energy and were at least partly localised, our DFT code relaxed it in r²SCAN both without spin and as a triplet. For the charge of −1, where they lay 0.29 eV apart, the triplet puts an electron into the conduction band, and so isn't counted as a state of the defect; its total energy is 0.11 eV lower than the closed shell's. With the true, wider gap the defect might hold such a triplet, so the spin at −1 is unsure in r²SCAN. No state with opposed spins and no net moment was sought.", "At a charge of 0 the defect can capture a hole from the valence-band top, which frees 4.30 eV. The atoms then move, by 3.0 amu^½ Å in mass-weighted distance, and give 0.99 eV to phonons, so the emission peaks at 3.31 eV. Of that relaxation, 0.42 eV is the correction for the cell's size, mostly for the ions' polarisation beyond it. The motion and its forces are only those within the cell. By the forces that set off that motion, the phonons' mean energy is 92 meV. That makes the band 0.71 eV wide at half its height in the cold, and 0.73 eV at 300 K. The classical barrier to capture and the Huang–Rhys factor are too sensitive to the small forces that were left on the initial structure to be given. Any error in HSE06's gap passes into these energies. Stiff modes rule the phonons' mean energy, and far softer ones the atoms' motion, so a Huang–Rhys factor made from that energy couldn't be trusted. This isn't the light of a transition within Zr's own d or f shells, which wasn't calculated. The hole is taken from its band's edge, though by this method it first traps itself in this crystal, by 0.92 eV, which would lower the zero-phonon line by as much. In our tests in GaN, this method's emission peaks were 0.15 to 0.9 eV too low.", "O₂ is taken as no richer than at 1000 K and 1 bar, and all else is at 0 K. With the Fermi level less than 2.34 eV above the valence-band top its energy is below zero, so it would form until it had pushed the Fermi level back.", "Only the nearest neighbours are listed, so longer bonds may be left out. HSE06 often makes so wide a gap too narrow, by a few tenths of an eV or, in the widest, by over 2 eV, so levels may lie further from one edge or both than is given, and one just inside the true gap may be missed. The edges' error also passes into the formation energies of charged states, and of those with a shallow or localised carrier.", "The remaining notes are on the crystal's structure and ground state.", "The crystal lies 13 meV per atom above another structure of this formula, one built by analogy with a form of CsPrC₂O₆, in space group P-1."], "on_the_method": {"known_error": "Twenty donors' levels were 0.15 eV from measured ones on average, but the seven deeper than 0.1 eV were 0.4 off and the worst 1.4; formation energies were 0.5 eV off for Schottky and Frenkel pairs, nearly all in halides, and a like calculation of neutral oxygen vacancies was 0.8 eV off."}}, "run_times": {"this_property": ["Our DFT code, r²SCAN single point (20 atoms, 36 k-points): 16 s on 4 vCPUs (Intel Xeon).", "Our DFT code, HSE06 single point with band energies (20 atoms, 18 k-points, bands at 1 k-point): 37 s on 16 vCPUs (AMD EPYC).", "Our DFT code, r²SCAN single point with band energies (20 atoms, 63 k-points, bands at 4 k-points): 33 s on 4 vCPUs (Intel Xeon).", "Our DFT code, r²SCAN DFPT Γ-point phonons, permittivity and Born charges with their ground state (20 atoms, 36 k-points): 3.6 min on 16 vCPUs (AMD EPYC).", "pydefect, finite-size charge corrections, 13 runs: 2 to 4 s each on 4 vCPUs, summing to 35 s.", "Our DFT code, r²SCAN relaxation of a supercell's atoms, to compare its spins, 2 runs (80 atoms, 1 k-point): 3.4 min (3 steps) and 11 min (spin-polarised, 5 steps) on 4 vCPUs (Intel Xeon).", "Its runs, timed or not, include those on the perfect crystal, and any on an element, but not those behind its hull of competing phases."]}}